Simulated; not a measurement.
{"conductor": "RuAl (CsCl type)", "grain_boundary": "asymmetric 12.7° tilt boundary about [110], (-6 6 7)/(-7 7 5)", "series": ["Asymmetric tilt boundaries about [110] in RuAl (CsCl type)", "The asymmetric 12.7° tilt boundary about [110], (-6 6 7)/(-7 7 5) in cubic conductors"], "method_of_the_energies": "Plane-wave PAW DFT in our DFT code, at 0 K, without vibrations or spin–orbit coupling. The periodic cell has 376 atoms, and two boundaries about 26 Å apart, which an inversion makes alike. r²SCAN relaxed its atoms (to 0.015 eV/Å, on a coarser mesh, and without the program's test for saddles) and its third vector. The energies are single points on a mesh of 20 k-points in the whole zone, in a single layer along the normal, with a Gaussian smearing of 0.15 eV extrapolated to none, and with the search for lower electronic states on. Those in PBEsol and RPBE are on r²SCAN's structures, scaled evenly to each method's own bulk volume. The plane waves fade out smoothly around 450 eV in r²SCAN, 450 eV in PBEsol and 450 eV in RPBE. The boundary's energy is the excess over the perfect crystal, strained as each grain is, on the same k-points in the plane, so that much of their error cancels.", "method_of_the_resistance": "Landauer transmission at zero bias between two semi-infinite perfect crystals, from plane-wave PAW DFT in our DFT code, in r²SCAN, PBEsol and LAK (the meta-GGA of Lebeda, Aschebrock and Kümmel), all on one structure. The junction's potential comes from a slab of 411 atoms, with about 15 Å or more of each crystal, k-points that span 38 Å or more, a Gaussian smearing of 0.1 eV and no search for lower electronic states. Each crystal's potential comes from a bulk run of its own. The plane waves fade out smoothly around 450 eV in r²SCAN, 360 eV in PBEsol and 570 eV in LAK. The conductance per area, G, is averaged over the electrons' energies at 300 K, with the atoms at rest, and is summed over 46 inequivalent k-points in r²SCAN, on a fixed mesh of 22×4. With G₁ and G₂ the perfect crystals' ballistic conductances, the specific resistance is 1/G − (1/G₁ + 1/G₂)/2, a formula that takes the arriving electrons' directions to be randomised. 1 fΩ m² is 10⁻¹⁵ Ω m². The junction is one boundary of the periodic cell, cut midway to the next on each side, and not relaxed again. The program's second, refined self-consistent run was left out.", "structure_found_by": "Learned potentials only proposed the structures. 4 independent searches, and one more from their best, made 10,554 trials on the learned NEP89 and PET-MAD-XS, many with annealing, that varied the grains' slide and the boundary's number of atoms, and exchanged unlike atoms, at the crystal's own composition. The learned PET-MAD ranked the best, and another learned potential annealed the lowest again. r²SCAN relaxed 9 candidates, and this is the lowest that ended soundly, as the relaxation's mesh ranked them. No larger repeat was tried, and the search kept the boundary to a layer about 10 Å thick.", "tests": "These tests began from our usual meshes, which have a single layer of k-points along the normal. We tested one randomly drawn high-angle boundary in each of nine conductors, in r²SCAN. Grains about 1.7 times as thick changed the energy by at most 3%. Outside MoSi2, they changed the resistance by 4% in Cu and by under 2% in the rest. In six, 18 Å of each crystal in place of 11, and a finer sum over k-points, each changed the resistance by under 1%. MoSi2's changed by 7% with a longer slab and by 2% with a finer sum. Searches twice as long, from other seeds, changed the energy by at most 1.9% for eight boundaries in elemental metals and eight in compounds, but two of their resistances by 5 and 9%. For one boundary each in CoAl, RhAl, IrAl, NiSi and NiSi2, 22 Å of each crystal in place of 15 changed the resistance by at most 0.4%, though a crystal's potential had strayed by up to 0.5 eV. On 15 ordered grain boundaries in 11 conductors, 25 Å of each crystal in the slab changed the resistance by at most 0.5%. As a second code, SIESTA with TBtrans repeated 21 of our smaller general boundaries and faults in PBEsol, on the same structures and by the same formula. Of those, 9 had guests, and all were drawn at random. Our DFT code's whole resistance differed from SIESTA's by a median 0.9%, and by at most 19%.", "lab_check": "We found no usable measurement of the resistance of a boundary or fault in such a compound. On elemental metals' clean boundaries this method missed its lab check, as in earlier studies, since real polycrystals resisted up to several times as much. These energies haven't been compared with measurements.", "geometry": {"chosen": "As one of a series of tilts about [110], with unlike planes on the two sides.", "lower grain": {"plane": "(-6 6 7)", "along_x": "[-1 -1 0]"}, "upper grain": {"plane": "(-7 7 5)", "along_x": "[-1 -1 0]"}, "disorientation_deg": 12.7, "that_smallest_equivalent_rotation's_axis_from_the_boundary's_normal_deg": 90, "largest_strain_of_either_grain_in_the_plane_percent": 0.41, "r²SCAN_lattice_constants_A": [2.983, 2.983, 2.983]}, "doubts": ["Some of these results are doubtful; see the notes after them."], "energy_J_m2": {"r²SCAN": 1.38, "PBEsol": 1.39, "RPBE": 1.25}, "resistance": {"r²SCAN": {"specific_resistance_fOhm_m2": 0.705, "conductance_per_fOhm_m2": 0.7013, "perfect_crystal's_ballistic_conductance_per_fOhm_m2": 1.39, "percent_of_channels_reflected": 49.4, "percent_that_must_reflect_for_want_of_a_channel_at_the_same_wavevector_of_this_cell": 4.0, "change_in_the_resistance_on_every_other_k_point_percent": 1.3}, "PBEsol": {"specific_resistance_fOhm_m2": 0.686, "conductance_per_fOhm_m2": 0.7097, "perfect_crystal's_ballistic_conductance_per_fOhm_m2": {"lower grain": 1.39, "upper grain": 1.38}, "percent_of_channels_reflected": {"lower grain": 48.8, "upper grain": 48.6}, "percent_that_must_reflect_for_want_of_a_channel_at_the_same_wavevector_of_this_cell": {"lower grain": 4.0, "upper grain": 4.0}, "change_in_the_resistance_on_every_other_k_point_percent": 1.8}, "LAK": {"specific_resistance_fOhm_m2": 0.733, "conductance_per_fOhm_m2": 0.6866, "perfect_crystal's_ballistic_conductance_per_fOhm_m2": {"lower grain": 1.38, "upper grain": 1.38}, "percent_of_channels_reflected": {"lower grain": 50.4, "upper grain": 50.3}, "percent_that_must_reflect_for_want_of_a_channel_at_the_same_wavevector_of_this_cell": {"lower grain": 4.0, "upper grain": 3.0}, "change_in_the_resistance_on_every_other_k_point_percent": 0.6}}, "its_range_across_methods_as_percent_of_their_mean": 6.6, "resistivity_that_one_such_boundary_across_a_line_every_10_nm_would_add_uOhm_cm": {"r²SCAN": 7.05, "PBEsol": 6.86, "LAK": 7.33}, "resistance_over_that_of_a_wall_that_scatters_every_electron_at_random": {"r²SCAN": 0.98, "PBEsol": 0.95, "LAK": 1.0}, "copper_by_the_same_methods": {"of": "the same boundary", "specific_resistance_fOhm_m2": {"r²SCAN": 0.134, "PBEsol": 0.134, "LAK": 0.136}, "this_one's_over_that": {"r²SCAN": 5.3, "PBEsol": 5.1, "LAK": 5.4}}, "another_form_of_this_boundary": {"about": "In r²SCAN, the next form, as the relaxation's mesh ranked them.", "energy_J_m2": 1.41, "specific_resistance_fOhm_m2": 0.872}, "the_boundary": {"about": "In r²SCAN, against the perfect crystal with as many atoms. An atom is disturbed if its dozen or so nearest neighbours lie, as a root mean square, over 0.26 Å from their places on either side, where one of the wrong element counts as missing.", "repeat's_area_A2": 98.3, "excess_volume_A3_per_A2": 0.22, "disturbed_atoms_per_nm2": 30.5, "thickness_of_their_layer_A": 8.1, "change_in_pairs_within_2.78_A_per_nm2": {"Al–Al": 5.1, "Al–Ru": -29.5, "Ru–Ru": 10.2}, "shortest_distances_A": {"Al–Al": {"here": 2.44, "in_the_bulk": 2.98}, "Al–Ru": {"here": 2.31, "in_the_bulk": 2.58}, "Ru–Ru": {"here": 2.46, "in_the_bulk": 2.98}}, "roomiest_hole's_distance_to_its_atoms_A": {"here": 2.1, "in_the_bulk": 1.67}}, "structure": {"repeat_in_the_plane_A": [[4.2186, 0.0, 0.0], [2.1093, 23.298, 0.0]], "lower_crystal": {"fills_the_heights_below_A": -0.068, "vectors_A": [[-4.2186, 0.0, 0.0], [2.1093, -23.298, 0.0], [-2.1093, 3.6585, 0.2708]], "atoms_A": [["Ru", 0.0, 0.0, 0.0], ["Al", -2.109, 1.156, 0.948]]}, "atoms_between_A": [["Ru", 0.0, 0.0, 0.0], ["Al", 2.109, 13.48, 0.158], ["Ru", 2.11, 3.664, 0.161], ["Ru", 4.219, 7.311, 0.459], ["Al", 4.218, 17.147, 0.525], ["Al", 2.109, 20.791, 0.761], ["Ru", 2.11, 10.972, 0.801], ["Al", 2.11, 1.153, 0.903], ["Al", 4.219, 4.811, 1.096], ["Ru", 4.218, 14.651, 1.123], ["Al", 2.11, 8.47, 1.447], ["Ru", 2.108, 18.29, 1.487], ["Ru", 4.219, 21.938, 1.672], ["Al", 4.219, 12.136, 1.747], ["Ru", 4.22, 2.307, 1.814], ["Ru", 2.11, 5.971, 2.067], ["Al", 2.109, 15.804, 2.13], ["Ru", 4.219, 9.626, 2.4], ["Al", 4.218, 19.444, 2.433], ["Al", 2.11, 23.091, 2.574], ["Ru", 2.11, 13.3, 2.711], ["Al", 2.111, 3.461, 2.718], ["Al", 4.219, 7.132, 3.042], ["Ru", 4.218, 16.958, 3.13], ["Al", 2.11, 10.785, 3.353], ["Ru", 2.109, 20.584, 3.353], ["Ru", 2.111, 0.945, 3.471], ["Al", 4.22, 14.461, 3.659], ["Ru", 4.22, 4.63, 3.662], ["Ru", 2.11, 8.281, 4.017], ["Al", 2.109, 18.111, 4.12], ["Al", 4.219, 21.733, 4.26], ["Ru", 4.219, 11.958, 4.291], ["Al", 4.22, 2.103, 4.361], ["Al", 2.11, 5.79, 4.638], ["Ru", 2.11, 15.63, 4.731], ["Al", 4.22, 9.45, 4.968], ["Ru", 4.218, 19.241, 5.055], ["Ru", 2.11, 22.88, 5.15], ["Al", 2.11, 13.106, 5.249], ["Ru", 2.111, 3.283, 5.254], ["Ru", 4.22, 6.955, 5.625], ["Al", 4.219, 16.806, 5.811], ["Ru", 2.111, 10.601, 5.897], ["Al", 2.11, 20.375, 5.974], ["Al", 2.11, 0.75, 6.016], ["Al", 4.22, 4.448, 6.177], ["Ru", 4.219, 14.311, 6.189], ["Al", 2.111, 8.122, 6.617], ["Ru", 2.11, 17.895, 6.788], ["Al", 4.22, 11.747, 6.815], ["Ru", 4.219, 21.525, 6.864], ["Ru", 4.22, 1.931, 6.893], ["Ru", 2.111, 5.648, 7.216], ["Al", 2.11, 15.455, 7.382], ["Ru", 4.22, 9.256, 7.546], ["Al", 2.11, 22.692, 7.714], ["Al", 2.111, 3.113, 7.728], ["Al", 4.219, 19.014, 7.737], ["Ru", 2.111, 12.897, 7.787], ["Al", 4.22, 6.829, 8.264], ["Al", 2.111, 10.361, 8.443], ["Al", 4.221, 14.005, 8.536], ["Ru", 2.111, 0.575, 8.551], ["Ru", 4.219, 16.493, 8.582], ["Ru", 2.11, 20.197, 8.615], ["Ru", 4.22, 4.347, 8.678], ["Ru", 2.111, 7.917, 9.273], ["Al", 4.22, 1.76, 9.377], ["Ru", 4.22, 11.533, 9.409], ["Al", 4.22, 21.391, 9.468], ["Al", 2.11, 17.699, 9.541], ["Al", 2.111, 5.496, 9.795], ["Al", 4.22, 9.044, 10.123], ["Al", 2.11, 12.532, 10.181], ["Ru", 2.111, 2.955, 10.185], ["Ru", 2.111, 22.618, 10.279], ["Ru", 4.22, 18.942, 10.415], ["Ru", 2.11, 15.155, 10.629], ["Al", 4.219, 13.896, 10.977], ["Al", 4.22, 4.073, 10.997], ["Al", 2.111, 0.546, 11.102], ["Ru", 4.22, 6.606, 11.163], ["Ru", 2.11, 10.222, 11.163], ["Al", 2.11, 20.202, 11.258], ["Al", 4.219, 16.621, 11.578], ["Al", 2.111, 7.803, 11.877], ["Ru", 4.221, 1.792, 11.891], ["Ru", 4.219, 11.647, 12.013], ["Ru", 4.22, 21.495, 12.068], ["Ru", 2.11, 17.849, 12.329], ["Al", 2.111, 3.091, 12.624], ["Al", 2.11, 13.093, 12.697], ["Ru", 4.221, 9.219, 12.811], ["Al", 2.111, 22.764, 12.861], ["Al", 4.22, 19.176, 13.103], ["Ru", 4.219, 14.403, 13.227], ["Ru", 4.221, 4.482, 13.281], ["Ru", 2.111, 10.676, 13.638], ["Ru", 2.111, 0.785, 13.641], ["Al", 2.112, 5.729, 13.703], ["Al", 2.11, 15.719, 13.772], ["Ru", 2.111, 20.476, 13.905], ["Ru", 4.221, 7.107, 14.078], ["Ru", 4.219, 16.974, 14.368], ["Al", 4.22, 2.142, 14.373], ["Al", 4.22, 12.109, 14.501], ["Al", 4.22, 21.785, 14.668], ["Al", 2.112, 8.437, 14.906], ["Ru", 2.111, 3.495, 15.036], ["Al", 2.11, 18.243, 15.072], ["Ru", 2.11, 13.407, 15.104], ["Ru", 2.111, 23.135, 15.425], ["Ru", 4.22, 9.755, 15.48], ["Al", 4.221, 4.846, 15.711], ["Al", 4.219, 14.725, 15.78], ["Ru", 4.22, 19.548, 15.813], ["Al", 2.112, 1.198, 16.152], ["Ru", 2.111, 6.208, 16.185], ["Al", 2.111, 11.1, 16.292], ["Ru", 2.11, 16.027, 16.376], ["Al", 2.111, 20.862, 16.523], ["Al", 4.221, 7.52, 16.819], ["Ru", 4.221, 2.533, 16.856], ["Ru", 4.219, 12.408, 16.988], ["Al", 4.22, 17.312, 17.029], ["Ru", 4.221, 22.204, 17.255], ["Ru", 2.111, 8.843, 17.476], ["Al", 2.112, 3.919, 17.51], ["Al", 2.111, 13.75, 17.646], ["Ru", 2.111, 18.632, 17.723], ["Al", 4.221, 0.242, 17.972], ["Ru", 4.221, 5.254, 18.146], ["Al", 4.221, 10.138, 18.164], ["Ru", 4.22, 15.068, 18.311], ["Al", 4.221, 19.941, 18.415], ["Ru", 2.111, 1.596, 18.67], ["Al", 2.112, 6.575, 18.752], ["Ru", 2.112, 11.466, 18.863], ["Al", 2.111, 16.379, 18.961], ["Ru", 2.112, 21.27, 19.117], ["Al", 4.221, 2.953, 19.356], ["Ru", 4.222, 7.886, 19.409], ["Al", 4.221, 12.794, 19.538], ["Ru", 4.221, 17.696, 19.633], ["Al", 4.221, 22.603, 19.816], ["Ru", 2.112, 4.281, 20.014], ["Al", 2.112, 9.197, 20.067], ["Ru", 2.112, 14.115, 20.203], ["Al", 2.112, 19.009, 20.314], ["Ru", 4.221, 0.646, 20.512], ["Al", 4.221, 5.61, 20.675], ["Ru", 4.222, 10.52, 20.75], ["Al", 4.221, 15.432, 20.873], ["Ru", 4.221, 20.334, 20.997], ["Al", 2.112, 1.989, 21.203], ["Ru", 2.113, 6.932, 21.317], ["Al", 2.112, 11.844, 21.424], ["Ru", 2.112, 16.75, 21.538], ["Al", 2.112, 21.662, 21.684], ["Ru", 4.221, 3.316, 21.882], ["Al", 4.222, 8.25, 21.976], ["Ru", 4.222, 13.161, 22.098], ["Al", 4.221, 18.068, 22.211], ["Ru", 4.221, 22.994, 22.372], ["Al", 2.112, 4.653, 22.55], ["Ru", 2.113, 9.573, 22.643], ["Al", 2.112, 14.484, 22.767], ["Ru", 2.112, 19.391, 22.886], ["Al", 4.221, 1.028, 23.06], ["Ru", 4.222, 5.979, 23.214], ["Al", 4.222, 10.892, 23.319], ["Ru", 4.222, 15.802, 23.438], ["Al", 4.221, 20.716, 23.562], ["Ru", 2.112, 2.364, 23.745], ["Al", 2.113, 7.303, 23.875], ["Ru", 2.113, 12.213, 23.988], ["Al", 2.113, 17.123, 24.107], ["Ru", 2.113, 22.044, 24.244], ["Al", 4.222, 3.698, 24.424], ["Ru", 4.223, 8.624, 24.541], ["Al", 4.222, 13.534, 24.664], ["Ru", 4.222, 18.444, 24.78], ["Al", 2.113, 0.076, 24.923], ["Ru", 2.113, 5.027, 25.095], ["Al", 2.114, 9.945, 25.212], ["Ru", 2.113, 14.855, 25.332], ["Al", 2.113, 19.766, 25.448], ["Ru", 4.223, 1.411, 25.608]], "upper_crystal": {"fills_the_heights_above_A": 25.676, "vectors_A": [[-4.2186, 0.0, 0.0], [-2.1093, -23.298, 0.0], [0.0, 9.8493, 0.2693]], "atoms_A": [["Ru", 0.004, 1.411, 25.608], ["Al", -2.105, 2.736, 26.282]]}}, "notes_on_the_results": {"doubts": ["In r²SCAN another form, within 0.03 J/m² of this one, resists 24% more.", "In r²SCAN, PBEsol and LAK: a crystal's potential in the slab strays from its bulk's by over 0.15 eV somewhere, so the slab may be too short."]}, "run_times": ["r²SCAN relaxation of the bulk, in our DFT code (2 atoms): 8 s on 16 vCPUs (AMD EPYC).", "r²SCAN relaxation of the two strained crystals, in our DFT code (2 atoms): 17 s on one H100.", "search for the boundary's low forms, on the learned potentials NEP89, PET-MAD-XS and PET-MAD, 5 runs: 10,881 to 10,932 s each on 32 vCPUs (AMD EPYC).", "anneals by molecular dynamics, and relaxations with a learned potential, and not DFT, 3 runs (356 to 376 atoms): 685 to 1,119 s each on one shared H100.", "r²SCAN relaxation of a form of the boundary, in our DFT code, 9 runs (354 to 376 atoms): 18 to 30 s each on one H100.", "r²SCAN single points of the grains' perfect crystals, in our DFT code, 2 runs (2 atoms): 8 to 13 s each on one H100.", "r²SCAN single point of the bicrystal, in our DFT code, 2 runs (368 to 376 atoms): 105 to 109 s each on one H100.", "PBEsol relaxation of the bulk, in our DFT code (2 atoms): 6 s on 16 vCPUs (AMD EPYC).", "PBEsol single point of the bicrystal, in our DFT code (376 atoms): 59 s on one H100.", "PBEsol single points of the grains' perfect crystals, in our DFT code (2 atoms): 13 s on one H100.", "RPBE relaxation of the bulk, in our DFT code (2 atoms): 6 s on 16 vCPUs (AMD EPYC).", "RPBE single point of the bicrystal, in our DFT code (376 atoms): 51 s on one H100.", "RPBE single points of the grains' perfect crystals, in our DFT code (2 atoms): 18 s on one H100.", "r²SCAN transmission in our DFT code, 2 runs (407 to 411 atoms): 327 to 331 s each on one H100.", "PBEsol transmission in our DFT code (411 atoms): 283 s on one H100.", "LAK transmission in our DFT code (411 atoms): 459 s on one H100."]}